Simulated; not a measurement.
{"formula": "Sr2NiZnGa2", "space_group": "Ibam", "property": "plasma frequency and Fermi velocity", "method": {"name": "r²SCAN", "program": "The DFT code and BoltzTraP2 26.3.1", "known_error": "In our tests on 28 metals, its plasma frequencies missed the measured ones by 13% in the median and were mostly too high, most of all in the magnets Fe and FeSn, at 1.7 and 2.6 times the measured."}, "notes": ["BoltzTraP2 interpolated the bands from 6843 irreducible k-points. The sums over the Fermi surface are at 300 K, without spin–orbit coupling. The plasma frequency is Drude's, unscreened. All electrons are taken to have one mean free path λ, which isn't calculated. Correlations that make electrons heavier are left out."], "structure": {"cell": {"a": 6.189, "b": 14.712, "c": 6.191}, "sites": [["Sr", "8j", 0.2427, 0.3403, 0], ["Ni", "4a", 0, 0, 0.25], ["Zn", "4b", 0.5, 0, 0.25], ["Ga", "8j", 0.2264, 0.0862, 0]], "relaxed_in": "r²SCAN", "starting_structure": "a calculated one from the Alexandria database"}, "values": {"plasma_frequency_eV": 3.08, "rms_fermi_velocity_1e5_m_per_s": 3.63, "resistivity_times_mean_free_path_1e-16_ohm_m2": 20.6, "lowest_plasma_frequency_eV": 2.13, "highest_plasma_frequency_eV": 3.51, "resistivity_times_mean_free_path_along_best_axis_1e-16_ohm_m2": 16.0, "resistivity_times_mean_free_path_along_worst_axis_1e-16_ohm_m2": 41.7}, "ground_state": {"method": "r²SCAN", "program": "dft", "energy_above_hull_meV_per_atom": 63, "magnetic_order": "none"}, "notes_on_the_results": {"notes": ["The plasma frequency is 3.51 eV along a, 3.41 along c and 2.13 along b, with a root mean square of 3.08. On their own k-mesh, these sums have 0.65 states per eV and atom at the Fermi level.", "The resistivity times λ is 16.0 × 10⁻¹⁶ Ω m² along a, 16.9 along c and 41.7 along b, with a harmonic mean of 20.6."]}, "run_times": {"this_property": ["r²SCAN single point with band energies, 15 runs (12 atoms, 160 k-points): from 10 s (bands at 54 k-points) to 69 s (bands at 1,710 k-points) on 16 vCPUs, summing to 11 min.", "BoltzTraP2, band interpolation and Boltzmann transport, 5 runs (12 atoms, 7 bands): from 3 s (54 irreducible k-points) to 32 s (2,293 irreducible k-points) on 4 vCPUs (AMD EPYC), summing to 46 s.", "BoltzTraP2, band interpolation and Boltzmann transport (12 atoms, 7 bands, 6,843 irreducible k-points): 2.3 min on 32 vCPUs (Intel Xeon).", "Together these used 4.1 vCPU-hours."]}}